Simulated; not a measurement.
{"formula": "KAsF6", "space_group": "R-3", "property": "infrared spectrum", "method": {"name": "r²SCAN, from the harmonic vibrations at Γ and the Born charges", "program": "dft", "known_error": "In our tests of r²SCAN on 200 measured infrared and Raman lines of 41 crystals, half of the frequencies were within 1.6% and nine in ten within 7%, soft ones worst, but no intensity was compared with a measurement."}, "notes": ["By symmetry, the optical modes are 3Ag + 3Eg, seen in Raman spectra alone; and 4Au + 4Eu, seen in infrared spectra alone.", "Only a few kinds of bond are examined in naming a mode's motion, so it may also stretch others.", "The lines are at their harmonic, transverse frequencies. Stability away from Γ wasn't calculated. Intensities are areas, averaged over directions and for a mole of the formula as it's written. A relative one has the largest as 100, and is null where symmetry forbids the line. Brackets give the direction of the field that is absorbed. Only the main shares of the kinetic energy are given.", "The remaining notes are on the crystal's structure and ground state.", "The gap of a halide in r²SCAN is typically 25 to 35% too narrow, by our tests."], "values": {"infrared_active_lines": 8, "strongest_line_cm-1": 674, "its_intensity_km_per_mol": 618, "total_intensity_km_per_mol": 1448, "highest_polar_longitudinal_frequency_cm-1": 734, "lines": [{"frequency_cm-1": 66, "symmetry": "Ag", "relative_intensity": null, "raman_active": true, "kinetic_energy": "F 100%", "motion": "turns AsF₆ groups"}, {"frequency_cm-1": 92, "symmetry": "Eu (⊥ c)", "relative_intensity": 16, "raman_active": false, "kinetic_energy": "K 83%"}, {"frequency_cm-1": 92, "symmetry": "Eg", "relative_intensity": null, "raman_active": true, "kinetic_energy": "F 100%", "motion": "turns AsF₆ groups"}, {"frequency_cm-1": 123, "symmetry": "Au (∥ c)", "relative_intensity": 11, "raman_active": false, "kinetic_energy": "K 82%"}, {"frequency_cm-1": 246, "symmetry": "Au (∥ c)", "relative_intensity": 0, "raman_active": false, "kinetic_energy": "F 100%", "motion": "bends AsF₆ groups"}, {"frequency_cm-1": 250, "symmetry": "Eu (⊥ c)", "relative_intensity": 0, "raman_active": false, "kinetic_energy": "F 100%", "motion": "bends AsF₆ groups"}, {"frequency_cm-1": 361, "symmetry": "Ag", "relative_intensity": null, "raman_active": true, "kinetic_energy": "F 100%", "motion": "bends AsF₆ groups"}, {"frequency_cm-1": 366, "symmetry": "Eg", "relative_intensity": null, "raman_active": true, "kinetic_energy": "F 100%", "motion": "bends AsF₆ groups"}, {"frequency_cm-1": 370, "symmetry": "Eu (⊥ c)", "relative_intensity": 37, "raman_active": false, "kinetic_energy": "F 67%, As 33%", "motion": "bends AsF₆ groups"}, {"frequency_cm-1": 390, "symmetry": "Au (∥ c)", "relative_intensity": 21, "raman_active": false, "kinetic_energy": "F 65%, As 35%", "motion": "bends AsF₆ groups"}, {"frequency_cm-1": 564, "symmetry": "Eg", "relative_intensity": null, "raman_active": true, "kinetic_energy": "F 100%", "motion": "stretches As–F antisymmetrically"}, {"frequency_cm-1": 671, "symmetry": "Ag", "relative_intensity": null, "raman_active": true, "kinetic_energy": "F 100%", "motion": "stretches As–F symmetrically"}, {"frequency_cm-1": 674, "symmetry": "Eu (⊥ c)", "relative_intensity": 100, "raman_active": false, "kinetic_energy": "F 72%, As 28%", "motion": "stretches As–F antisymmetrically"}, {"frequency_cm-1": 678, "symmetry": "Au (∥ c)", "relative_intensity": 49, "raman_active": false, "kinetic_energy": "F 71%, As 29%", "motion": "stretches As–F antisymmetrically"}]}, "structure": {"cell": {"a": 7.303, "c": 7.17}, "sites": [["K", "3a", 0, 0, 0], ["As", "3b", 0, 0, 0.5], ["F", "18f", 0.0682, 0.2181, 0.6421]], "relaxed_in": "r²SCAN", "starting_structure": "a measured one from the Crystallography Open Database"}, "measured": ["The measured highest infrared-active phonon that isn't an LO mode is 703 cm⁻¹, by infrared absorption, on a powder in a KBr pellet (Lawless, NASA CR-72640, 1970).", "A measured frequency includes anharmonicity, which a harmonic one leaves out, and a mode that the measurement doesn't see can lie higher."], "ground_state": {"method": "r²SCAN", "program": "dft", "energy_above_hull_meV_per_atom": 0, "magnetic_order": "none"}, "notes_on_the_results": {"notes": ["The Born charges, as means over directions and each element's atoms, are 1.24 for K, 3.86 for As and −0.85 for F. A line's dipole needn't follow from the mean Born charges, since their principal values run from −1.27 to −0.61 for F."]}, "run_times": {"this_property": ["r²SCAN DFPT Γ-point phonons, permittivity and Born charges with their ground state (8 atoms, 100 k-points, further k-points of its own for the field's response): 12 s on 16 vCPUs (Intel Xeon)."]}}